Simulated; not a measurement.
{"formula": "MgPt5P", "space_group": "P4/mmm", "property": "vacancy", "of": {"defect": "Mg vacancy", "charge": 0}, "method": {"name": "r²SCAN supercell, relaxed in a fixed cell", "program": "dft", "known_error": "In 25 pure metals the vacancy's energy was 0.3 eV from the measured one on average and up to 1.1 eV off; no alloy or metallic compound was checked, and of magnetic compounds only two oxides, whose O vacancies were 0.3 and 0.9 eV too high."}, "notes": ["It is in a supercell of 56 atoms that repeats every 10.5 Å.", "In the compound the chemical potential of Mg is at most its element's, and wherever it is lower, the vacancy costs less by as much.", "The values leave out spin–orbit coupling."], "values": {"formation_energy_with_its_atom_put_in_its_element_eV": 3.93, "the_same_with_no_atom_moved_eV": 4.0, "element_as": "hcp Mg (space group P6_3/mmc)", "change_of_net_moment_muB": 0.0}, "structure": {"cell": {"a": 3.909, "c": 6.96}, "sites": [["Mg", "1a", 0, 0, 0], ["Pt", "1c", 0.5, 0.5, 0], ["Pt", "4i", 0, 0.5, 0.2921], ["P", "1d", 0.5, 0.5, 0.5]], "relaxed_in": "r²SCAN", "starting_structure": "a calculated one from the Materials Project"}, "ground_state": {"method": "r²SCAN", "program": "dft", "energy_above_hull_meV_per_atom": 0, "magnetic_order": "none"}, "notes_on_the_results": {"notes": ["Relaxing moves the nearest atoms: 12 Pt by 0.03 Å inwards on average.", "A learned potential (PET-OMat) gave DFT its first guess, and found no other low minimum by pushing the atoms around this vacancy."]}, "run_times": {"this_property": ["The learned potential PET-OMat, relaxations of a supercell with a vacancy (55 atoms, 1 defect position): 40 s on 16 vCPUs (AMD EPYC).", "r²SCAN relaxation in a fixed cell, 2 runs (16 k-points, 4 steps): 18 s (55 atoms) and 20 s (56 atoms) on 16 vCPUs (AMD EPYC).", "r²SCAN single point, 3 runs (55 atoms): from 14 s (16 k-points, spin-polarised) to 71 s (192 k-points) on 16 vCPUs (AMD EPYC), summing to 1.8 min.", "r²SCAN single point, 3 runs: from 5 s (7 atoms, 128 k-points) to 35 s (55 atoms, 16 k-points) on 4 vCPUs (AMD EPYC), summing to 59 s.", "Together these used 53 vCPU-minutes.", "Its runs, timed or not, include those on the perfect crystal, but not any shared ones behind its element's energy."]}}